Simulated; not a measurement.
{"formula": "Na3SiSe4", "space_group": "P2_1/c", "property": "point defect", "of": {"defect": "I on Se's site", "site": ["Se", "4e", 0.1403, 0.6808, 0.5753]}, "method": {"name": "HSE06 supercell at one k-point, with the atoms held where r²SCAN+rVV10 left them after a search in PBEsol, and corrected for its size", "program": "VASP 6.6.1, with our DFT code for the band gap and the permittivities, and pydefect 0.10.1 for the correction"}, "notes": ["Charges from +1 to −1 were calculated, in a supercell of 128 atoms whose images lie 14.4 Å apart. There, at one mean-value k-point, away from Γ, VASP relaxed twelve defect structures with PBEsol, and then, with r²SCAN+rVV10, the best at each charge that the defect held. A relaxation stops, often at its first step in the second functional, once it is predicted to gain under 4 meV more in the first or 8 meV in the second, and that gain is counted. One that runs out of steps may have up to 50 meV left. The size correction (after Kumagai and Oba) uses a static permittivity of 8.1 to 8.5 by axis. Of three sites it is on the one that is lowest at a charge of +1, by 0.11 and 0.68 eV in PBEsol. Its other charges were started only there, and on another site its levels may differ. Of the eight sites that Se has, only three were calculated.", "Only the nearest neighbours are listed, so longer bonds may be left out.", "The remaining notes are on the crystal's structure and ground state.", "The gap in r²SCAN+rVV10 is typically 20 to 30% too narrow, by our tests."], "caution": "Some of these results are doubtful; see the notes after them.", "values": {"host_band_gap_eV": 2.73, "stable_charges": null, "transition_levels": [{"charges": "+1/-1", "above_valence_band_eV": null, "below_conduction_band_eV": null}]}, "structure": {"cell": {"a": 7.256, "b": 16.859, "c": 13.624, "beta": 98.96}, "sites": [["Na", "4e", 0.0137, 0.202, 0.2848], ["Na", "4e", 0.0537, 0.5505, 0.7185], ["Na", "4e", 0.2468, 0.0659, 0.5004], ["Na", "4e", 0.2972, 0.6703, 0.9913], ["Na", "4e", 0.4278, 0.6118, 0.4788], ["Na", "4e", 0.4272, 0.1727, 0.7675], ["Si", "4e", 0.1128, 0.2243, 0.0277], ["Si", "4e", 0.3923, 0.5265, 0.231], ["Se", "4e", 0.058, 0.1812, 0.6365], ["Se", "4e", 0.1403, 0.6808, 0.5753], ["Se", "4e", 0.139, 0.5662, 0.1266], ["Se", "4e", 0.1975, 0.1077, 0.1177], ["Se", "4e", 0.3233, 0.0323, 0.8674], ["Se", "4e", 0.3362, 0.2341, 0.4431], ["Se", "4e", 0.4072, 0.5431, 0.8469], ["Se", "4e", 0.4791, 0.1512, 0.2202]], "relaxed_in": "r²SCAN+rVV10", "starting_structure": "a calculated one from the Materials Project"}, "ground_state": {"method": "r²SCAN+rVV10", "program": "our DFT code", "energy_above_hull_meV_per_atom": 1, "magnetic_order": "none"}, "notes_on_the_results": {"notes": ["VASP then ran HSE06 on three of the defect's structures and on the perfect cell, with the atoms held. Those are the states that were stable in r²SCAN or might become so, and the hybrid hasn't tested any other charge. The valence-band top is the perfect cell's highest level, moved by r²SCAN's step from its k-point to the true top, and the gap of 2.7 eV is HSE06's by our DFT code.", "The study in r²SCAN has these doubts. At a charge of −1, but for the move of the conduction-band bottom to HSE06's, electrons are bound hardly more deeply than in the perfect crystal, if at all, and may lie on the host. So that charge isn't counted. Whether a charge more negative than +1 is stable isn't known, since that turns on an energy that this method can't give. The hybrid ran only on its structures, so a level beside a charge of −1 isn't settled here either.", "As the Fermi level rises through the gap, the defect's charge seems to go from +1 to −1. (+1/−1) isn't settled, and came out 1.41 eV above the valence-band top and 1.32 eV below the conduction-band bottom. It takes more than one electron at once, but there the charge 0 lies 0.10 eV higher, so near that a negative U isn't shown.", "Counting from the valence-band top, the study from r²SCAN+rVV10's energies, in the same gap, has (+1/−1) at 1.29 eV. Not all of that study's levels are settled.", "At a charge of +1, it has 1 Si at 2.61 Å and 1 Na at 3.11 Å, where Se had 1 Si at 2.25 Å and 1 Na at 2.88 Å. At a charge of −1, it has 1 Si at 2.83 Å and 5 Na at 3.10 to 3.30 Å, where Se had 1 Si at 2.25 Å and 4 Na at 2.88 to 3.07 Å, and lies 0.6 Å off the site, and one Se atom has moved 0.9 Å away from the defect's site.", "HSE06 often makes so wide a gap too narrow, by a few tenths of an eV or, in the widest, by over 2 eV, so levels may lie further from one edge or both than is given, and one just inside the true gap may be missed."], "on_the_method": {"known_error": "Twenty donors' levels were 0.13 eV from measured ones on average, but the eight deeper than 0.1 eV were 0.3 off and the worst 1.2."}}, "run_times": {"this_property": ["Our DFT code, r²SCAN single point, 2 runs (64 atoms): 12 s (8 k-points) and 80 s (36 k-points) on 16 vCPUs.", "Our DFT code, r²SCAN single point with band energies, 3 runs (64 atoms): from 56 s (16 k-points, bands at 4 k-points) to 1.8 min (8 k-points, bands at 34 k-points) on 16 vCPUs (Intel Xeon), summing to 4.2 min.", "Our DFT code, HSE06 single point with band energies (64 atoms, 3 k-points, bands at 2 k-points): 11 min on 32 vCPUs (Intel Xeon).", "Our DFT code, r²SCAN DFPT Γ-point phonons, permittivity and Born charges with their ground state (64 atoms, 12 k-points, further k-points of its own for the field's response): 11 min on 16 vCPUs (AMD EPYC).", "pydefect, finite-size charge corrections, 13 runs: 2 to 4 s each on 4 vCPUs, summing to 31 s.", "Its runs, timed or not, include those on the perfect crystal, and the semilocal search for the defect's structures."]}}